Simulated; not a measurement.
{"formula": "CaAu2InGa", "space_group": "P4/nmm", "property": "orbital make-up of the electronic states", "method": {"name": "r²SCAN, with Löwdin's projections of the states", "program": "our DFT code", "known_error": "In our tests on 61 crystals, our DFT code and VASP agreed within 0.05 eV on a centre and 1 point on a share nine times in ten, but another choice of orbitals often changes a share by 10 to 60% of itself, and typically moves a centre by 0.1 eV, or by 0.3 for an early metal's d and 0.7 for a metal's p."}, "notes": ["Our DFT code projects the states on free atoms' orbitals, made orthogonal by Löwdin's method, and our own script averages over energy, so counts and shares are approximate.", "A shell's centre is the mean energy of the middle 80% of its filled states, over all its element's atoms, and its marks are the means around their 10% and 90% points. Its count includes its share of the bonds, so a formally empty shell has one too.", "Energies are from the Fermi level, and states are counted down to −12 eV, or −17 for In 5s, In 5p, Ga 4s and Ga 4p. A shell may have gaps between its marks, so its centre is a mean and needn't be a level. Weight in a distant band can pull a mark far out, and the centre too.", "Densities of states are of both spins, and are converged to about 5%, except beside narrow peaks and in dips. Those at the Fermi level are averaged over about 0.1 eV, so beside a steep edge they take in its tail.", "The rest of the states lies in shells that aren't named, such as most elements' outer s, or in no orbital, as between the atoms. Most metals' empty p shells aren't projected on, so their neighbours' counts and shares take in part of that weight.", "The empty d shell of Ca is projected on for the shares, and not for the counts.", "The d shell of Ca is wide enough to take in part of the neighbours' states, so its weight at the Fermi level can be too high.", "These states are calculated without spin–orbit coupling, which would split Au 5d and In 5p."], "structure": {"origin_choice": 2, "cell": {"a": 4.45, "c": 11.188}, "sites": [["Ca", "2c", 0.25, 0.25, 0.2678], ["Au", "2a", 0.75, 0.25, 0], ["Au", "2c", 0.25, 0.25, 0.6189], ["In", "2c", 0.25, 0.25, 0.8577], ["Ga", "2b", 0.75, 0.25, 0.5]], "relaxed_in": "r²SCAN", "starting_structure": "a calculated one from the Open Quantum Materials Database"}, "values": {"filled_shells": {"Au 5d": {"electrons_per_atom": 9.6, "centre_eV": -5.05, "lower_mark_eV": -6.2, "upper_mark_eV": -3.7}, "In 5s": {"electrons_per_atom": 1.5, "centre_eV": -5.8, "lower_mark_eV": -8.3, "upper_mark_eV": -1.3}, "In 5p": {"electrons_per_atom": 2.6, "centre_eV": -2.9, "lower_mark_eV": -6.1, "upper_mark_eV": -0.4}, "Ga 4s": {"electrons_per_atom": 1.4, "centre_eV": -6.47, "lower_mark_eV": -9.5, "upper_mark_eV": -1.8}, "Ga 4p": {"electrons_per_atom": 2.5, "centre_eV": -3.28, "lower_mark_eV": -7.5, "upper_mark_eV": -0.5}}, "states_at_the_fermi_level_per_eV_per_atom": 0.39, "mean_states_per_eV_per_atom_in_ranges_from_the_fermi_level": {"−1.5 to 0 eV": 0.39, "−0.3 to 0 eV": 0.39, "0 to 0.3 eV": 0.41, "0 to 1.5 eV": 0.36}, "shares_at_the_fermi_level_percent": {"In 5p": 34, "Ga 4p": 21, "Ca 3d": 20, "Au 5d": 9, "In 5s": 3, "Ga 4s": 2, "the rest": 11}, "states_at_the_fermi_level_per_eV_per_atom_of_its_element": {"Ca 3d": 0.39, "Au 5d": 0.087, "In 5s": 0.055, "In 5p": 0.67, "Ga 4s": 0.047, "Ga 4p": 0.41}}, "ground_state": {"method": "r²SCAN", "program": "our DFT code", "energy_above_hull_meV_per_atom": 59, "magnetic_order": "none"}, "notes_on_the_results": {"notes": ["Within 1.5 eV of the Fermi level the density of states, per eV and atom and averaged over about 0.1 eV, is highest (0.47) at −0.60 eV. Within 1.5 eV of the Fermi level it is lowest (0.29) at the upper end of that range."]}, "run_times": {"this_property": ["Our DFT code, r²SCAN single point with density of states, 2 runs (10 atoms, 256 k-points, 1,350-point k-mesh for the density of states): 21 to 24 s each on 16 vCPUs (AMD EPYC).", "Of these, the runs added for the analysis of the shells (methods run: r²SCAN) used 5.6 vCPU-minutes.", "Of these, the runs added for the analysis of the Fermi level (methods run: r²SCAN) used 6.4 vCPU-minutes.", "A calculation may also rest on runs that weren't added for it."]}}